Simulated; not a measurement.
{"formula": "AlB12C2", "space_group": "Cm", "property": "piezoelectric response", "method": {"name": "r²SCAN, from the Berry phases and stresses of strained cells, the Born charges and the vibrations at Γ, at 0 K, with those charges from Berry phases, and with the electronic permittivity in HSE06, in its magnetic order", "program": "dft", "known_error": "In our tests of r²SCAN on three crystals like wurtzite, d₃₃ was 2 to 20% from the measured one, and a soft crystal's coefficients, or those whose electrons' and atoms' parts largely cancel, can be much further off; none of those tests was on a magnet."}, "notes": ["Perturbation theory here doesn't take r²SCAN with spin, so the electronic permittivity, on which k² and g rest in part, is HSE06's. In our tests HSE06's electronic permittivity was 5% below the measured one in MnO, and 7 to 25% below PBEsol+U's in four oxides.", "The coefficients are the independent ones of one domain, in Voigt's notation, with x along a and y in the plane of a and b. e is for a held strain, and d for a free crystal. Both change sign in the inverted crystal.", "The remaining notes are on the crystal's structure and ground state.", "r²SCAN can choose the wrong magnetic order, or give one to a crystal that really has none."], "caution": "Some of these results are doubtful; see the notes after them.", "values": {"largest_longitudinal_e_C_per_m2": 0.86, "largest_longitudinal_d_pC_per_N": 2.5, "largest_shear_d_pC_per_N": 5.4, "size_of_hydrostatic_d_pC_per_N": 0.8, "largest_longitudinal_g_mV_m_per_N": 18.2, "largest_thickness_coupling_k2_percent": 1.3, "largest_shear_thickness_coupling_k2_percent": 3.3, "largest_clamped_film_e31f_C_per_m2": 1.22, "largest_harvesting_figure_GPa": 10.9, "e_C_per_m2": {"e11": -0.73, "e12": 0.57, "e13": 0.5, "e15": -0.6, "e24": 0.11, "e26": -0.45, "e31": 0.16, "e32": -0.17, "e33": -0.19, "e35": 0.54}, "d_pC_per_N": {"d11": -1.8, "d12": 1.0, "d13": 1.4, "d15": -3.4, "d24": 0.8, "d26": -2.6, "d31": 0.5, "d32": -0.3, "d33": -0.7, "d35": 2.9}, "elastic_constants_GPa": {"C11": 499, "C12": 55.8, "C13": 93.6, "C22": 575, "C23": 100, "C33": 534, "C44": 225, "C55": 204, "C66": 183, "C15": 4.6, "C25": 14.1, "C35": 58.6, "C46": 31.3}}, "structure": {"cell": {"a": 9.069, "b": 5.619, "c": 5.238, "beta": 120.59}, "sites": [["Al", "2a", 0, 0, 0], ["B", "2a", 0.2217, 0, 0.9607], ["B", "2a", 0.4064, 0, 0.6266], ["B", "2a", 0.4152, 0, 0.9626], ["B", "2a", 0.6026, 0, 0.6141], ["B", "4b", 0.0729, 0.3374, 0.2889], ["B", "4b", 0.2487, 0.1628, 0.3082], ["B", "4b", 0.3444, 0.2561, 0.0981], ["B", "4b", 0.47, 0.2593, 0.4977], ["C", "2a", 0.0351, 0, 0.6713], ["C", "2a", 0.7712, 0, 0.9207]], "relaxed_in": "r²SCAN", "starting_structure": "a guess, made by putting other elements into another crystal's structure, and relaxing or resizing it with learned potentials"}, "ground_state": {"method": "r²SCAN", "program": "dft", "energy_above_hull_meV_per_atom": 0, "magnetic_order": "antiferromagnetic"}, "notes_on_the_results": {"notes": ["The longitudinal e is largest in size along (x, y, z) = (−0.54, 0.00, 0.84), at −0.86 C/m². Of that, −0.39 comes from the electrons with the atoms held, and −0.47 from the atoms' shifts, to which the vibration at 273 cm⁻¹ (70% Al, 17% B and 14% C, by kinetic energy) gives −0.30.", "A plate's most nearly longitudinal thickness vibration has a coupling k² of up to 1.3%, with the plate's normal along (x, y, z) = (−0.53, 0.00, 0.85). Along it, the static permittivity with the cell held is 15.0, and the stiffness against stretching is 440 GPa. A shear thickness vibration's k² is up to 3.3%, with the normal along (x, y, z) = (−0.92, 0.00, 0.40). Its motion is along (x, y, z) = (0.34, 0.00, 0.94), with an e of 0.98 C/m² in size and a stiffness at zero field of 180 GPa. The static permittivity along that normal is 17.7.", "In a film that its substrate holds in the plane, the transverse coefficient e₃₁,f, which is the charge on its faces for a stretch in the plane, is up to 1.22 C/m² in size, with the film's normal along (x, y, z) = (−0.61, 0.00, 0.80). With that normal, e₃₁,f is +1.22 C/m² for a stretch along (x, y, z) = (0.80, 0.00, 0.61), against −0.32 for one across that. Of the +1.22, +0.87 comes from the electrons with the atoms held, and +0.35 from the atoms' shifts, to which the vibration at 273 cm⁻¹ (70% Al, 17% B and 14% C, by kinetic energy) gives +0.31. The harvesting figure e₃₁,f²/ε is up to 10.9 GPa, with the normal along (x, y, z) = (−0.58, 0.00, 0.82), where the film's relative permittivity is 15.5.", "In size, the largest longitudinal d is 2.5 pC/N, along (x, y, z) = (−0.54, 0.00, 0.84). The largest voltage coefficient g of a plate with electrodes on its faces, which is d over the free crystal's permittivity, both along its normal, is 18.2 mV m/N, along (x, y, z) = (−0.48, 0.00, 0.87). The largest shear coefficient of any cut is 5.4 pC/N in size, with the field along (x, y, z) = (−0.93, 0.00, 0.37), and the shear in a plane that contains the field. The hydrostatic coefficient, which is the polarisation that an equal pressure on all sides gives, is 0.8 pC/N in size.", "A run warned that its k-mesh is coarse for the Berry phase, since the states at two neighbouring points overlap by only 0.73. So e and the figures that follow from it may be off, by an amount that we haven't tested.", "A comparison in PBEsol, on the crystal relaxed again, gave no result. In PBEsol the crystal has no gap, so it screens a steady field completely. That relaxation, and any run in PBEsol with phonons or Berry phases, count in this record's times, but not in its values.", "The remaining notes are on the crystal's structure and ground state.", "In r²SCAN, a gap as narrow as this crystal's is often half the real one, or less."]}, "run_times": {"this_property": ["r²SCAN finite-difference Γ-point phonons with their ground state (30 atoms, 192 k-points, spin-polarised): 13 min on 16 vCPUs (Intel Xeon).", "r²SCAN single point with Berry-phase polarisation, 62 runs (30 atoms, spin-polarised): from 22 s to 74 s (both of those: 7×7×7 k-mesh) on 16 vCPUs (Intel Xeon), summing to 47 min.", "HSE06 single point (30 atoms, 48 k-points, spin-polarised): 48 s on 16 vCPUs (Intel Xeon).", "HSE06 DFPT permittivity and Born charges with their ground state (30 atoms, 48 k-points, 480-point k-mesh for the field's response in a reduced basis, 600-point k-mesh for the sum of the electric susceptibility, 18-point k-mesh for the exact exchange in that response, spin-polarised): 41 min on 32 vCPUs (Intel Xeon).", "PBEsol single point (30 atoms, 48 k-points, spin-polarised): 16 s on 4 vCPUs (AMD EPYC).", "PBEsol single point (30 atoms, 405 k-points, spin-polarised): 40 s on 16 vCPUs (AMD EPYC).", "PBEsol relaxation (30 atoms, 192 k-points, spin-polarised, 6 steps): 25 s on 16 vCPUs (AMD EPYC).", "PBEsol single point with band energies (30 atoms, 405 k-points, bands at 287 k-points, spin-polarised): 44 s on 16 vCPUs (AMD EPYC).", "Together these used 39 vCPU-hours."]}}